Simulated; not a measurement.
{"formula": "K3Ag2SnCl9", "space_group": "P-3m1", "property": "Mössbauer parameters", "of": {"nucleus": "119Sn"}, "method": {"name": "r²SCAN+rVV10", "program": "dft", "known_error": "In our tests its isomer shifts missed 27 measured ones by 0.12 mm/s on average, and its splittings were typically a quarter off, and too large for tin(II)."}, "notes": ["The parameters are for atoms at rest. Velocities are for the γ ray of 23.87 keV. The splitting has the sign of eQVzz, for the excited level's tabulated quadrupole moment Q of −132 mb (Stone, IAEA, INDC(NDS)-0833, 2021).", "The isomer shift is against CaSnO₃ or SnO₂, from the density at the nucleus by a straight line that is fitted to the measured shifts of 27 sites. How well it ranks similar crystals hasn't been tested.", "Spin–orbit coupling is left out, which can move the gradients at and beside Sn. In our tests it moved some heavy elements' by next to nothing, and Bi's in Bi₂Se₃ by over half.", "The remaining notes are on the crystal's structure and ground state.", "r²SCAN+rVV10 puts Cu's and Ag's filled d levels too high, so such a compound's gap is typically 1 to 2 eV too narrow, and can close."], "values": {"sites": {"Sn": {"isomer_shift_mm_per_s": 1.12, "quadrupole_splitting_mm_per_s": 0.01, "Vzz_1e21_V_per_m2": -0.158, "asymmetry": 0, "Vzz_axis": "along c"}}}, "structure": {"cell": {"a": 7.283, "c": 8.987}, "sites": [["K", "1a", 0, 0, 0], ["K", "2d", "1/3", "2/3", 0.2656], ["Ag", "2d", "1/3", "2/3", 0.8335], ["Sn", "1b", 0, 0, 0.5], ["Cl", "3e", 0.5, 0, 0], ["Cl", "6i", 0.1591, 0.8409, 0.6601]], "relaxed_in": "r²SCAN+rVV10", "starting_structure": "a calculated one from the Alexandria database"}, "ground_state": {"method": "r²SCAN+rVV10", "program": "dft", "energy_above_hull_meV_per_atom": 70, "magnetic_order": "none"}, "notes_on_the_results": {"notes": ["By Löwdin's projections, Sn's valence shell holds 1.14 s and 1.75 p electrons, of which the p orbital along the axis of Vzz holds 0.59 electrons, and the two across it 0.58 each on average. These counts move charge from anions to cations, so they compare only between sites with like neighbours, and to about 0.03 electron. In our tests an imbalance of under 0.2 electron followed the gradient poorly. In a few test crystals an s electron was worth about +3.6 mm/s of shift, and a p electron −0.4.", "The remaining notes are on the crystal's structure and ground state.", "Spin–orbit coupling takes the ground state's density of states at the Fermi level from 0.03 to 0.10 per eV per atom."]}, "run_times": {"this_property": ["r²SCAN+rVV10 single point with electric field gradients, 2 runs (15 atoms): 9 s (288 k-points) and 21 s (525 k-points) on 16 vCPUs (Intel Xeon).", "r²SCAN+rVV10 single point (15 atoms, 288 k-points): 33 s on 16 vCPUs (Intel Xeon).", "Together these used 17 vCPU-minutes."]}}